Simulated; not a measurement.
{"title": "On β-ZrF₄(100), HCOOH hands one HCOO to one Zr atom, and leaves with one of the surface's halogen atoms", "sort": "barrier of a ligand exchange", "process": "A model of a step in thermal atomic layer etching. Materials and reagents are varied systematically, so this pair needn't be a known or workable etch.", "equation": "F* + HCOOH → HCOO* + HF", "notation": "A star marks what is bound to the surface. Each gas is the one written molecule, though some would condense or form dimers, as those of Al and Ga do strongly.", "surface": "β-ZrF₄(100). The reacting atom is one of the top Zr atoms, chosen for its low coordination. It starts with 6 F as neighbours, of which 1 F is terminal. Only paths that hand the ligand to that atom were searched.", "series": [{"series": "On fluorides and fluorinated surfaces, HCOOH hands one HCOO to a metal atom, and leaves with one of the surface's halogen atoms", "what_changes": "the surface", "here": "β-ZrF₄(100)"}, {"series": "On surfaces of ZrF₄, HCOOH hands one HCOO to a metal atom, and leaves with one of the surface's halogen atoms", "what_changes": "the face or the site", "here": "β-ZrF₄(100)"}, {"series": "On β-ZrF₄(100), HL hands one L to one Zr atom, and leaves with one of the surface's halogen atoms", "what_changes": "the ligand L", "here": "HCOO"}], "method": {"slab": "The slab was cut from the crystal, at r²SCAN+rVV10's lattice, as a stoichiometric and nonpolar one whose ending the learned potential PET-MAD chose. Both its sides were relaxed in r²SCAN+rVV10 before its lowest atoms were held. For this record DFT relaxed all but the 54 held atoms of the slab's 160 (Zr₃₂F₁₂₈), in a periodic cell of 12.59 by 12.59 Å at 75° (1.54 nm²) that is 30 Å high.", "dft": "Plane-wave PAW DFT, with a cutoff of 570 eV (around which the plane waves fade out), the Γ point alone, Gaussian smearing of 0.02 eV and a dipole correction. Each gas is one molecule in a box, at the same cutoff. Structures were converged on r²SCAN+rVV10's own forces, to 0.03 eV/Å unless a doubt says otherwise, by our optimiser, in which a learned potential only chooses the next point. Each energy is then a single point with a search for lower electronic states, magnetic ones included. The values in HSE06-D3(BJ), rev-vdW-DF2, RPBE and ωB97M-V are such single points on r²SCAN+rVV10's structures, and not those methods' own minima or saddles. RPBE has no dispersion term, so can put a state that dispersion binds, as it does a large adsorbed molecule, far too high.", "search": "Paths were searched with the potential PET-MAD (PET-MAD-S 1.6, learned from r²SCAN without spin), with D3(BJ) added. From 30 choices of reacting atoms it relaxed 304 poses with the bonds half made, tried to climb from 56 of them to saddles, and drove the bonds from 20 other starts, and found 22 paths, repeats included. The choices were of these sorts: H goes to a terminal F of the same Zr atom; H goes to a terminal F that isn't bonded to that Zr atom; H goes to a bridging F of the same Zr atom; H goes to a bridging F that isn't bonded to that Zr atom. 6 of the lowest paths were then tried in the DFT run that gave the path that was first chosen. Each saddle has a negative curvature in DFT, and was followed down on both sides. A lower path, or another reaction altogether, may exist. Any barrier between the gas and the path's start wasn't searched for in DFT. Where a path's products lie above its saddle, it was ranked mostly by their energy in the potential. The potential also searched for deeper bound states, from about 30 starts in which the ligand had already passed. In r²SCAN+rVV10, none had a rise to the products over 0.1 eV above the path's largest.", "zero_point_terms": "They are harmonic, from the vibrations of 12 atoms at and around the reacting bonds, with all the others held.", "warnings": "The optimiser's points go through the program's interface for dynamics, which can warn of a trajectory's energy whenever the search jumps to an unrelated structure. A real change of electronic state at a given structure shows against its single point, and is then listed as a doubt."}, "known_errors": ["This sort missed our check against the temperatures at which chlorosilanes begin to exchange Cl for F on fluoride powders, which tests only an order. Over 14 cases, the path's highest point over the free reagent in r²SCAN+rVV10 put 16 of 22 like pairs (73%) in the measured order, where the mark was 75% and chance gives 50%. No other reagent or sort of surface was tested. Si(CH₃)₄, which doesn't react, lay above SiCl₄ on 5 of the 5 fluorides that have both values, where the mark was 5 of 6. No single step's measured barrier was found.", "A search with twice the effort and another seed led DFT to a highest saddle or a product over 0.1 eV lower in 8 of 28 repeated cases (by up to 1.19 eV), and to another sort of outcome in 3. On bare oxides alone, it found a lower one in 4 of 7. A finer k-mesh changed 14 cases' energies by 0.003 eV on average (0.4% of their mean size), and by at most 0.01.", "Molecules and crystals passed our check of the changes between like cases, against measured or tabulated enthalpies, which include the vibrations that these energies lack. r²SCAN+rVV10's mean errors, with their shares of the enthalpies' mean size, were 0.17 eV (5%) for 19 sublimations of halides, 0.10 eV (9%) for 13 gaseous dimers and adducts, 0.31 eV (33%) for 9 gas reactions that each exchange two to four F for Cl (half of it from InF₃ alone) and 0.33 eV (35%) for 4 reactions that form gaseous acetylacetonates. In the first two groups its values mostly lie above the enthalpies. On r²SCAN+rVV10's structures the four shares were 4, 8, 50 and 52% in HSE06-D3(BJ); 11, 10, 39 and 46% in rev-vdW-DF2; 43, 42, 41 and 53% in RPBE; 4, 5, 35 and 24% in ωB97M-V.", "Energies are electronic ones, extrapolated to no smearing, with no zero-point, thermal or entropy terms and no spin–orbit coupling. They hold for this slab and coverage, and the slab's size wasn't varied for this case."], "doubts": ["Some of these results are doubtful; see the notes after them."], "reacting_bonds": {"site_and_mechanism": "H goes to a terminal F of the same Zr atom", "bonds_to_form": ["O162–Zr25", "H161–F143"], "bonds_to_break": ["H161–O162"], "bonds_free_to_break_or_stay": ["F143–Zr25"]}, "outcome": "One saddle was found on the path. The step's largest rise is from the adsorbed complex to the products apart. ", "values": [{"quantity": "barrier", "definition": "The energy of the saddle less that of the adsorbed complex. The path itself starts 0.06 eV above the latter, and no barrier between those two was calculated.", "eV": {"r²SCAN+rVV10": 1.16, "HSE06-D3(BJ)": 1.28, "rev-vdW-DF2": 1.17, "RPBE": 1.28, "ωB97M-V": 1.24}, "agreement": "The slab's 4 methods with dispersion span 0.12 eV, or 10% of r²SCAN+rVV10's value.", "zero_point_term_to_add_eV": {"r²SCAN+rVV10": -0.09}}, {"quantity": "saddle's energy from the gas", "definition": "The energy of the saddle less that of the reactants apart. It's negative where the saddle lies below the gas's level.", "eV": {"r²SCAN+rVV10": -0.42, "HSE06-D3(BJ)": -0.16, "rev-vdW-DF2": -0.16, "RPBE": 0.74, "ωB97M-V": -0.34}, "agreement": "The slab's 4 methods with dispersion agree on the sign, and span 0.26 eV, or 62% of r²SCAN+rVV10's value. RPBE, without dispersion, has the opposite sign to r²SCAN+rVV10.", "zero_point_term_to_add_eV": {"r²SCAN+rVV10": -0.01}}, {"quantity": "reverse barrier", "definition": "The energy of the saddle less that of the path's end.", "eV": {"r²SCAN+rVV10": 0.64, "HSE06-D3(BJ)": 0.62, "rev-vdW-DF2": 0.54, "RPBE": 0.34, "ωB97M-V": 0.65}, "agreement": "The slab's 4 methods with dispersion span 0.11 eV, or 17% of r²SCAN+rVV10's value.", "zero_point_term_to_add_eV": {"r²SCAN+rVV10": -0.04}}, {"quantity": "largest rise", "definition": "Each method's own largest rise from one state to a later one, between the reactants and the products, among the states that it calculated. In r²SCAN+rVV10 it's from the adsorbed complex to the products apart.", "eV": {"r²SCAN+rVV10": 1.67, "HSE06-D3(BJ)": 1.63, "rev-vdW-DF2": 1.58, "RPBE": 1.33, "ωB97M-V": 1.66}, "agreement": "The slab's 4 methods with dispersion span 0.09 eV, or 5% of r²SCAN+rVV10's value.", "zero_point_term_to_add_eV": {"r²SCAN+rVV10": -0.13}}, {"quantity": "adsorption energy", "definition": "The energy of the adsorbed complex less that of the reactants apart. It's negative where the gas binds, before it reacts. Only places near the reacting sites were searched.", "eV": {"r²SCAN+rVV10": -1.58, "HSE06-D3(BJ)": -1.44, "rev-vdW-DF2": -1.32, "RPBE": -0.53, "ωB97M-V": -1.58}, "agreement": "The slab's 4 methods with dispersion agree on the sign, and span 0.26 eV, or 16% of r²SCAN+rVV10's value. RPBE, without dispersion, has the same sign as r²SCAN+rVV10.", "zero_point_term_to_add_eV": {"r²SCAN+rVV10": 0.08}}, {"quantity": "reaction energy", "definition": "The energy of the products apart less that of the reactants apart. It's negative where the step releases energy. The surface after was relaxed from this path's end, and may not be in its lowest form.", "eV": {"r²SCAN+rVV10": 0.09, "HSE06-D3(BJ)": 0.19, "rev-vdW-DF2": 0.26, "RPBE": 0.79, "ωB97M-V": 0.08}, "agreement": "The slab's 4 methods with dispersion agree on the sign, and span 0.18 eV. RPBE, without dispersion, has the same sign as r²SCAN+rVV10.", "zero_point_term_to_add_eV": {"r²SCAN+rVV10": -0.05}}, {"quantity": "reaction energy before anything leaves", "definition": "The energy of the path's end less that of the reactants apart.", "eV": {"r²SCAN+rVV10": -1.06, "HSE06-D3(BJ)": -0.78, "rev-vdW-DF2": -0.7, "RPBE": 0.4, "ωB97M-V": -0.99}, "agreement": "The slab's 4 methods with dispersion agree on the sign, and span 0.36 eV, or 34% of r²SCAN+rVV10's value. RPBE, without dispersion, has the opposite sign to r²SCAN+rVV10.", "zero_point_term_to_add_eV": {"r²SCAN+rVV10": 0.03}}, {"quantity": "desorption energy of what leaves", "definition": "The energy of the products apart less that of the path's end. It includes the surface's relaxation afterwards, and no barrier to it was searched for.", "eV": {"r²SCAN+rVV10": 1.16, "HSE06-D3(BJ)": 0.97, "rev-vdW-DF2": 0.96, "RPBE": 0.39, "ωB97M-V": 1.07}, "agreement": "The slab's 4 methods with dispersion agree on the sign, and span 0.20 eV, or 17% of r²SCAN+rVV10's value. RPBE, without dispersion, has the same sign as r²SCAN+rVV10.", "zero_point_term_to_add_eV": {"r²SCAN+rVV10": -0.08}}, {"quantity": "reaction energy once the surface has settled", "definition": "The same equation's energy, with the surface after in the lowest form that a separate search found for the ligand on that atom. It was relaxed by DFT, at a cutoff of 570 eV throughout, and no path to it was calculated. This record's doubts don't cover that form.", "eV": {"r²SCAN+rVV10": -0.51, "rev-vdW-DF2": -0.33, "RPBE": 0.3, "HSE06-D3(BJ)": -0.47, "ωB97M-V": -0.54}, "agreement": "The slab's 4 methods with dispersion agree on the sign, and span 0.21 eV, or 41% of r²SCAN+rVV10's value. RPBE, without dispersion, has the opposite sign to r²SCAN+rVV10."}], "rate_constants": {"about": "log₁₀ of rates in s⁻¹ over one saddle at one site, by harmonic transition-state theory. Each takes its method's energies, and r²SCAN+rVV10's quantum vibrations of the atoms that the zero-point terms cover, with those under 50 cm⁻¹ raised to that. The spread is that of the methods with dispersion. It isn't the whole error, since tunnelling, other paths, anharmonic motion and the other atoms' entropy are left out. None is given where a barrier is too low for the theory, or from a molecule that the method binds by under 3kT. They haven't been checked against measurements, and aren't rates of growth or etching.", "tables": [{"of": "From the gas over the saddle. It's for a free site and an ideal gas at 1 Torr, and holds while adsorbed molecules mostly desorb again. None is given where they would mostly fill the site. The products lie above this saddle, so the whole step can be far slower.", "rates": [{"celsius": 250, "log10_per_second": {"r²SCAN+rVV10": null, "HSE06-D3(BJ)": null, "rev-vdW-DF2": 1.6, "RPBE": -7.1, "ωB97M-V": null}}, {"celsius": 350, "log10_per_second": {"r²SCAN+rVV10": 3.5, "HSE06-D3(BJ)": 1.4, "rev-vdW-DF2": 1.4, "RPBE": -5.9, "ωB97M-V": 2.9}, "spread_in_decades": 2.1}]}, {"of": "From the adsorbed complex over the saddle. The molecule can desorb instead, so this doesn't rank gases by how readily they react. The products lie above this saddle, so the whole step can be far slower.", "rates": [{"celsius": 150, "log10_per_second": {"r²SCAN+rVV10": -0.4, "HSE06-D3(BJ)": -1.8, "rev-vdW-DF2": -0.5, "RPBE": -1.8, "ωB97M-V": -1.3}, "spread_in_decades": 1.4}, {"celsius": 250, "log10_per_second": {"r²SCAN+rVV10": 2.0, "HSE06-D3(BJ)": 0.9, "rev-vdW-DF2": 2.0, "RPBE": 0.9, "ωB97M-V": 1.3}, "spread_in_decades": 1.1}, {"celsius": 350, "log10_per_second": {"r²SCAN+rVV10": 3.7, "HSE06-D3(BJ)": 2.7, "rev-vdW-DF2": 3.7, "RPBE": 2.8, "ωB97M-V": 3.1}, "spread_in_decades": 1.0}]}, {"of": "Backwards from the path's end over the saddle. The molecule can desorb instead, so this doesn't rank gases by how readily they react.", "rates": [{"celsius": 150, "log10_per_second": {"r²SCAN+rVV10": 6.0, "HSE06-D3(BJ)": 6.3, "rev-vdW-DF2": 7.3, "RPBE": 9.6, "ωB97M-V": 5.9}, "spread_in_decades": 1.4}, {"celsius": 250, "log10_per_second": {"r²SCAN+rVV10": 7.4, "HSE06-D3(BJ)": 7.7, "rev-vdW-DF2": 8.5, "RPBE": 10.4, "ωB97M-V": 7.4}, "spread_in_decades": 1.1}, {"celsius": 350, "log10_per_second": {"r²SCAN+rVV10": 8.4, "HSE06-D3(BJ)": 8.7, "rev-vdW-DF2": 9.3, "RPBE": 10.9, "ωB97M-V": 8.4}, "spread_in_decades": 0.9}]}]}, "states": {"about": "All of these are r²SCAN+rVV10's, unless a key names another method. An atom's number is its place in the cell, and a bonded neighbour is any atom within about 1.3 times the sum of the covalent radii, which at a saddle can be a mere contact. Energies count from the surface before the step, with any arriving gas far away. An imaginary wavenumber is from DFT's curvature along a direction that the optimiser's model gave, so its size is a lower limit. Stiff vibrations are the harmonic ones above 1300 cm⁻¹, of the atoms around the reacting bonds alone. A slab's gap and edges are those of the whole thin slab at its k-points, surface states and underside included, so they aren't the material's own. Where a molecule has no bound empty level, its LUMO is a state of its box. The dipole is the whole cell's, and is positive where its positive end is on top.", "in_order": [{"state": "the surface before the step", "is": "a minimum", "lengths_Å": {"F143–Zr25": 1.88}, "bonded_neighbours_Å": {"Zr25": "F143 1.88, F133 2.02, F110 2.03, F119 2.04, F124 2.05, F116 2.12", "F143": "Zr25 1.88"}, "bader_charges_e": {"Zr25": 2.88, "F143": -0.65}, "gap_eV": {"r²SCAN+rVV10": 5.56, "HSE06-D3(BJ)": 7.06}, "band_edges_from_the_vacuum_eV": {"r²SCAN+rVV10": {"highest_filled": -10.82, "lowest_empty": -5.26}, "HSE06-D3(BJ)": {"highest_filled": -11.98, "lowest_empty": -4.92}}, "dipole_e_Å": 0.01}, {"state": "the arriving gas", "is": "a molecule of CH₂O₂", "lengths_Å": {"H161–O162": 0.97}, "stiff_vibrations_per_cm": [1302, 1403, 1809, 3031, 3710], "bonded_neighbours_Å": {"H161": "O162 0.97", "O162": "H161 0.97, C163 1.34"}, "bader_charges_e": {"H161": 0.59, "O162": -1.15}, "homo_lumo_gap_eV": {"r²SCAN+rVV10": 6.06, "HSE06-D3(BJ)": 7.47}}, {"state": "the adsorbed complex", "is": "a minimum off the path, the lowest that was found with the gas whole, which may lie at another site", "energy_eV": -1.58, "lengths_Å": {"H161–O162": 0.99, "O164–Zr25": 2.23, "H161–F150": 1.67}, "stiff_vibrations_per_cm": [1409, 1435, 1669, 3127, 3284], "bonded_neighbours_Å": {"Zr25": "F143 1.89, F133 2.07, F110 2.08, F119 2.09, F116 2.10, F124 2.11, O164 2.23", "F150": "Zr32 1.94", "H161": "O162 0.99", "O162": "H161 0.99, C163 1.29", "O164": "C163 1.24, Zr25 2.23"}, "bader_charges_e": {"Zr25": 2.89, "F150": -0.7, "H161": 0.67, "O162": -1.18, "O164": -1.26, "sum over the atoms from the gas": 0.09}, "gap_eV": {"r²SCAN+rVV10": 4.84, "HSE06-D3(BJ)": 6.17}, "dipole_e_Å": 0.36, "other_bonds_since_the_reactants": "Zr25–O164 formed"}, {"state": "the path's start", "is": "a minimum", "energy_eV": -1.52, "lengths_Å": {"O162–Zr25": 3.56, "H161–F143": 1.71, "H161–O162": 0.99, "F143–Zr25": 1.94}, "other_bonds_since_the_reactants": "Zr25–O164 formed"}, {"state": "the saddle", "is": "a saddle", "energy_eV": -0.42, "lengths_Å": {"O162–Zr25": 2.63, "H161–F143": 1.02, "H161–O162": 1.39, "F143–Zr25": 2.18}, "angles_deg": {"H161–O162–Zr25": 63, "F143–Zr25–O162": 57, "O162–H161–F143": 153, "Zr25–F143–H161": 86}, "imaginary_wavenumber_per_cm": 247, "stiff_vibrations_per_cm": [1366, 1407, 1577, 2377, 3097], "bonded_neighbours_Å": {"Zr25": "F116 2.01, F133 2.05, F110 2.05, F124 2.08, F119 2.09, F143 2.18, O164 2.21, O162 2.63, H161 2.35, C163 2.76", "F143": "H161 1.02, Zr25 2.18", "H161": "F143 1.02, Zr25 2.35", "O162": "C163 1.26, Zr25 2.63"}, "bader_charges_e": {"Zr25": 2.88, "F143": -0.74, "H161": 0.74, "O162": -1.26}, "gap_eV": {"r²SCAN+rVV10": 4.46, "HSE06-D3(BJ)": 5.78}, "dipole_e_Å": 0.36, "other_bonds_since_the_reactants": "Zr25–C163 and Zr25–O164 formed"}, {"state": "the path's end", "is": "a minimum", "energy_eV": -1.06, "lengths_Å": {"O162–Zr25": 2.15, "H161–F143": 1.03, "H161–O162": 3.19, "F143–Zr25": 2.22}, "stiff_vibrations_per_cm": [1319, 1394, 1559, 2218, 3092], "bonded_neighbours_Å": {"Zr25": "F116 2.05, F119 2.07, F133 2.08, F110 2.09, F124 2.16, F143 2.22, O162 2.15, O164 2.28, C163 2.58", "F143": "H161 1.03, Zr25 2.22", "H161": "F143 1.03", "O162": "C163 1.28, Zr25 2.15"}, "bader_charges_e": {"Zr25": 2.87, "F143": -0.75, "H161": 0.75, "O162": -1.21}, "gap_eV": {"r²SCAN+rVV10": 4.34, "HSE06-D3(BJ)": 5.6}, "dipole_e_Å": 0.34, "other_bonds_since_the_reactants": "Zr25–C163 and Zr25–O164 formed"}, {"state": "the surface after the step", "is": "a minimum", "lengths_Å": {"O162–Zr25": 2.14}, "stiff_vibrations_per_cm": [1316, 1386, 1540, 3100], "bonded_neighbours_Å": {"Zr25": "F116 2.01, F133 2.06, F119 2.06, F110 2.06, F124 2.09, O162 2.14, O164 2.23, C163 2.54", "O162": "C163 1.28, Zr25 2.14"}, "bader_charges_e": {"Zr25": 2.86, "O162": -1.21}, "gap_eV": {"r²SCAN+rVV10": 4.6, "HSE06-D3(BJ)": 5.85}, "band_edges_from_the_vacuum_eV": {"r²SCAN+rVV10": {"highest_filled": -9.49, "lowest_empty": -4.89}, "HSE06-D3(BJ)": {"highest_filled": -10.37, "lowest_empty": -4.53}}, "dipole_e_Å": 0.34, "other_bonds_since_the_reactants": "Zr25–C163 and Zr25–O164 formed"}, {"state": "the leaving gas", "is": "a molecule of HF", "lengths_Å": {"H161–F143": 0.92}, "stiff_vibrations_per_cm": [4093], "bonded_neighbours_Å": {"F143": "H161 0.92", "H161": "F143 0.92"}, "bader_charges_e": {"F143": -0.72, "H161": 0.72}, "homo_lumo_gap_eV": {"r²SCAN+rVV10": 9.74, "HSE06-D3(BJ)": 10.74}}]}, "structures": {"about": "Positions in Å of the reacting groups and the atoms that hold them, with the vacuum along +z. The minima and saddles are r²SCAN+rVV10's. The slab is periodic in its plane, so two bonded atoms may be printed a cell apart.", "the path's start": "Zr25 15.23 11.93 17.87; F110 16.99 10.91 18.26; F116 15.96 12.84 16.17; F119 13.27 11.52 17.35; F124 15.27 10.36 16.49; F133 14.19 13.70 18.05; F143 14.82 11.53 19.72; H161 15.76 12.56 20.72; O162 16.41 13.27 20.95; C163 16.93 13.77 19.88; O164 16.66 13.43 18.72; H165 17.66 14.55 20.07", "the saddle": "Zr25 15.28 11.96 17.83; F110 16.93 10.85 18.34; F116 15.90 12.78 16.10; F119 13.30 11.61 17.24; F124 15.28 10.35 16.50; F133 14.21 13.68 18.18; F143 14.47 10.87 19.54; H161 15.02 11.52 20.12; O162 15.83 12.63 20.31; C163 16.66 13.40 19.75; O164 16.78 13.44 18.49; H165 17.28 14.05 20.36", "the path's end": "Zr25 15.24 11.96 17.90; F110 17.15 11.14 18.09; F116 15.89 12.83 16.16; F119 13.29 11.49 17.39; F124 15.33 10.40 16.40; F133 14.09 13.69 18.01; F143 15.00 10.01 18.93; H161 15.84 9.42 18.92; O162 15.50 12.40 19.98; C163 16.31 13.37 19.78; O164 16.63 13.63 18.59; H165 16.71 13.94 20.62"}, "notes_on_the_results": {"doubts": ["This path leaves the surface 0.60 eV above its lowest form, so its reaction energy, and any rise to its products, overstate what the exchange has to cost."]}, "run_times": ["search for a molecule's low forms with the learned potential OrbMol-v2, 2 runs (2 to 5 atoms): 11 to 16 s each on 8 vCPUs (AMD EPYC).", "search for the step's paths with the learned potential PET-MAD and D3(BJ) (165 atoms): 19,490 s on 16 vCPUs (AMD EPYC).", "r²SCAN+rVV10 relaxation, with the learned potential PET-MAD choosing the steps, 15 runs (160 to 165 atoms): 44 to 268 s each on 16 vCPUs (AMD EPYC, Intel Xeon, Intel Xeon 6975P-C).", "r²SCAN+rVV10 single point, with a search for lower electronic states, 21 runs (160 to 165 atoms): 111 to 712 s each on 16 vCPUs (AMD EPYC, AMD EPYC 9755, Intel Xeon, Intel Xeon 6975P-C).", "r²SCAN+rVV10 relaxation of a molecule in the DFT code, with the learned potential PET-MAD choosing the steps, 3 runs (2 to 5 atoms): 15 to 20 s each on 8 vCPUs (AMD EPYC).", "r²SCAN+rVV10 single point of a molecule in the DFT code, with a search for lower electronic states, 5 runs (2 to 5 atoms): 13 to 40 s each on 8 vCPUs (AMD EPYC).", "r²SCAN+rVV10 search for saddles and their ends in the DFT code, with the learned potential PET-MAD choosing the steps (165 atoms): 4,888 s on 16 vCPUs (AMD EPYC).", "rev-vdW-DF2 single point of a molecule in the DFT code, with a search for lower electronic states, 4 runs (2 to 5 atoms): 14 to 31 s each on 8 vCPUs (AMD EPYC).", "RPBE single point of a molecule in the DFT code, with a search for lower electronic states, 4 runs (2 to 5 atoms): 8 to 21 s each on 8 vCPUs (AMD EPYC).", "HSE06-D3(BJ) single point of a molecule in the DFT code, with a search for lower electronic states, 4 runs (2 to 5 atoms): 13 to 81 s each on 8 vCPUs (AMD EPYC, Intel Xeon).", "ωB97M-V single point of a molecule in the DFT code, with a search for lower electronic states, 4 runs (2 to 5 atoms): 36 to 93 s each on 8 vCPUs (AMD EPYC).", "rev-vdW-DF2 single point, with a search for lower electronic states, 3 runs (160 to 163 atoms): 52 to 91 s each on 16 vCPUs (AMD EPYC).", "RPBE single point, with a search for lower electronic states, 3 runs (160 to 163 atoms): 42 to 129 s each on 16 vCPUs (AMD EPYC, Intel Xeon).", "HSE06-D3(BJ) single point, with a search for lower electronic states, 2 runs (160 atoms): 20 to 23 s each on one H200.", "ωB97M-V single point, with a search for lower electronic states, 2 runs (160 atoms): 55 to 59 s each on one H200.", "rev-vdW-DF2 single points on 4 structures in the DFT code, with a search for lower electronic states (165 atoms): 339 s on 16 vCPUs (AMD EPYC).", "RPBE single points on 4 structures in the DFT code, with a search for lower electronic states (165 atoms): 257 s on 16 vCPUs (AMD EPYC).", "HSE06-D3(BJ) single points on 4 structures in the DFT code, with a search for lower electronic states (165 atoms): 96 s on one H100.", "ωB97M-V single points on 4 structures in the DFT code, with a search for lower electronic states (165 atoms): 287 s on one H100.", "r²SCAN+rVV10 force constants by finite differences in the DFT code, 8 runs (160 to 165 atoms): 465 to 2,259 s each on 16 vCPUs (AMD EPYC, AMD EPYC 9755, Intel Xeon, Intel Xeon 6975P-C).", "r²SCAN+rVV10 force constants by finite differences in the DFT code, 2 runs (2 to 5 atoms): 41 to 152 s each on 8 vCPUs (AMD EPYC).", "search for bound states with the learned potential PET-MAD and D3(BJ), 2 runs (165 atoms): 425 to 532 s each on 16 vCPUs (AMD EPYC).", "r²SCAN+rVV10 search for a saddle and its ends in the DFT code, with the learned potential PET-MAD choosing the steps (165 atoms): 1,611 s on 16 vCPUs (Intel Xeon).", "rev-vdW-DF2 single points on 3 structures in the DFT code, with a search for lower electronic states (165 atoms): 496 s on 16 vCPUs (AMD EPYC 9755).", "RPBE single points on 3 structures in the DFT code, with a search for lower electronic states (165 atoms): 245 s on 16 vCPUs (Intel Xeon 6975P-C).", "HSE06-D3(BJ) single points on 3 structures in the DFT code, with a search for lower electronic states (165 atoms): 77 s on one H100.", "ωB97M-V single points on 3 structures in the DFT code, with a search for lower electronic states (165 atoms): 230 s on one H100.", "search for low forms with the learned potential PET-MAD and D3(BJ) (163 atoms): 2,178 s on 16 vCPUs (Intel Xeon).", "HSE06-D3(BJ) single point, with a search for lower electronic states (163 atoms): 1,425 s on 16 vCPUs (Intel Xeon).", "a run of the DFT code that needed more memory (163 atoms): 1,060 s on 16 vCPUs (AMD EPYC).", "ωB97M-V single point, with a search for lower electronic states (163 atoms): 3,591 s on 32 vCPUs (AMD EPYC 9755).", "r²SCAN+rVV10 relaxation of a molecule in the DFT code, with the learned potential OrbMol-v2 choosing the steps, 2 runs (2 to 5 atoms): 12 to 16 s each on 16 vCPUs (AMD EPYC)."]}